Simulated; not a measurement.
{"formula": "Tl3Sc3USe8", "space_group": "R-3m", "property": "electric field gradients and quadrupole couplings", "method": {"name": "r²SCAN+rVV10", "program": "dft", "known_error": "In our tests on 74 crystals, none a known magnet or with a U, 83 quadrupole couplings lay typically 10% from the measured ones, but small ones can be far off, and in four salts with nearly degenerate d orbitals Fe's Mössbauer splittings were mostly 1.6 to 3 times too large."}, "notes": ["The gradients are for atoms at rest. Vzz is the tensor's principal value of largest size. A coupling is the size of eQVzz/h, for the isotope's tabulated quadrupole moment Q (Stone, IAEA, INDC(NDS)-0833, 2021). A site's number counts its element's sites in the structure's order.", "Spin–orbit coupling is left out, which can move the gradients at and beside Tl and U. In our tests it moved some heavy elements' by next to nothing, and Bi's in Bi₂Se₃ by over half.", "We haven't compared a gradient at Tl with measurement, so the known error doesn't cover it.", "The remaining notes are on the crystal's structure and ground state.", "A partly filled 5f shell has several states in r²SCAN, and a calculation can end in one that is up to 0.1 eV per atom above the lowest, with another gap and another ranking of the magnetic orders.", "The ground state's moments on uranium are the spins alone, without the orbital moments that spin–orbit coupling brings. The real moments on uranium, and their order, may be quite different, or they may vanish.", "r²SCAN puts the filled 5f levels of uranium too high and the empty ones too low, so the real gap may be much wider than r²SCAN's.", "r²SCAN+rVV10 can choose the wrong magnetic order, or give one to a crystal that really has none."], "caution": "The crystal's structure or ground state is in some doubt; see the notes after the results.", "values": {"sites": {"Tl": {"Vzz_1e21_V_per_m2": -7.24, "asymmetry": 0.03}, "Sc": {"Vzz_1e21_V_per_m2": -0.34, "asymmetry": 0.75, "isotope": "45Sc", "quadrupole_coupling_size_MHz": 1.8, "highest_NQR_line_MHz": 0.362}, "U": {"Vzz_1e21_V_per_m2": null}, "Se1": {"Vzz_1e21_V_per_m2": 2.14, "asymmetry": 0.12}, "Se2": {"Vzz_1e21_V_per_m2": -6.78, "asymmetry": 0.33}}}, "structure": {"cell": {"a": 7.925, "c": 22.997}, "sites": [["Tl", "9d", 0.5, 0, 0.5], ["Sc", "9e", 0.5, 0, 0], ["U", "3a", 0, 0, 0], ["Se", "6c", 0, 0, 0.2684], ["Se", "18h", 0.1603, 0.8397, 0.5997]], "relaxed_in": "r²SCAN+rVV10", "starting_structure": "a calculated one from the Alexandria database"}, "ground_state": {"method": "r²SCAN+rVV10", "program": "dft", "energy_above_hull_meV_per_atom": 15, "magnetic_order": "antiferromagnetic", "kind_of_order_is_decided_in_this_method": false}, "notes_on_the_results": {"notes": ["In 10²¹ V/m², Vzz comes out as +6.15 (asymmetry 0.05) at U. That isn't given as a value, since the f shell may be partly filled, and this calculation can't be relied on for which of its orbitals are filled.", "The gradients are those of the magnetic state, whose order, uneven filling of the orbitals or slight distortion can give a site a gradient or an asymmetry that the structure's symmetry forbids. Where it makes a site's atoms differ, the largest is given. Vzz runs from −0.34 to −0.22 at Sc and from −7.24 to −6.98 at Tl. An NQR line leaves out the hyperfine field of that order, which would split it.", "The remaining notes are on the crystal's structure and ground state.", "The magnetic order is undecided, since the states that were compared may fill their orbitals differently.", "A distortion to a lower symmetry strains the crystal by up to 0.3%, which is averaged out in the structure that is given.", "The ground state's band edges weren't searched for again with spin–orbit coupling, so its gap with that may be too wide."]}, "run_times": {"this_property": ["r²SCAN+rVV10 single point with electric field gradients, with its SCF unconverged (30 atoms, 60 k-points, spin-polarised): 18 min on 16 vCPUs (Intel Xeon).", "r²SCAN+rVV10 single point with electric field gradients (30 atoms, 60 k-points, spin-polarised): 26 min on 32 vCPUs (Intel Xeon).", "Together these used 18 vCPU-hours."]}}